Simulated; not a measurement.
{"formula": "Ba3Cu4P4", "space_group": "P-3m1", "property": "plasma frequency and Fermi velocity", "method": {"name": "r²SCAN", "program": "The DFT code and BoltzTraP2 26.3.1", "known_error": "In our tests on 28 metals, its plasma frequencies missed the measured ones by 13% in the median and were mostly too high, most of all in the magnets Fe and FeSn, at 1.7 and 2.6 times the measured."}, "notes": ["BoltzTraP2 interpolated the bands from 724 irreducible k-points. The sums over the Fermi surface are at 300 K, without spin–orbit coupling. The plasma frequency is Drude's, unscreened. All electrons are taken to have one mean free path λ, which isn't calculated. Correlations that make electrons heavier are left out."], "structure": {"cell": {"a": 4.085, "c": 16.678}, "sites": [["Ba", "1a", 0, 0, 0], ["Ba", "2c", 0, 0, 0.2869], ["Cu", "2d", "1/3", "2/3", 0.1424], ["Cu", "2d", "1/3", "2/3", 0.5508], ["P", "2d", "1/3", "2/3", 0.4142], ["P", "2d", "1/3", "2/3", 0.8597]], "relaxed_in": "r²SCAN", "starting_structure": "a calculated one from the Open Quantum Materials Database"}, "values": {"plasma_frequency_eV": 2.52, "rms_fermi_velocity_1e5_m_per_s": 3.51, "resistivity_times_mean_free_path_1e-16_ohm_m2": 30.1, "lowest_plasma_frequency_eV": 0.22, "highest_plasma_frequency_eV": 3.09, "resistivity_times_mean_free_path_along_best_axis_1e-16_ohm_m2": 20.1, "resistivity_times_mean_free_path_along_worst_axis_1e-16_ohm_m2": null}, "ground_state": {"method": "r²SCAN", "program": "dft", "energy_above_hull_meV_per_atom": 78, "magnetic_order": "none"}, "notes_on_the_results": {"notes": ["The plasma frequency is 3.09 eV in the ab plane and 0.22 along c, with a root mean square of 2.52. On their own k-mesh, these sums have 0.43 states per eV and atom at the Fermi level.", "The resistivity times λ is 20.1 × 10⁻¹⁶ Ω m² in the ab plane and 3400 along c, with a harmonic mean of 30.1. A product of over 999 isn't given as a value, since it is only rough, and the k-mesh's noise can make it far too low."]}, "run_times": {"this_property": ["r²SCAN single point with band energies (11 atoms, 225 k-points, bands at 49 k-points): 13 s on 4 vCPUs (AMD EPYC).", "r²SCAN single point with band energies, 6 runs (11 atoms, 225 k-points): from 15 s (bands at 101 k-points) to 36 s (bands at 320 k-points) on 16 vCPUs, summing to 2.3 min.", "BoltzTraP2, band interpolation and Boltzmann transport, 4 runs (11 atoms, 10 bands): from 4 s (49 irreducible k-points) to 6 s (724 irreducible k-points) on 4 vCPUs (AMD EPYC), summing to 18 s.", "Together these used 39 vCPU-minutes."]}}